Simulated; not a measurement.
{"formula": "YInGa2Br6", "space_group": "R3", "property": "relaxed structure and formation energy", "method": {"name": "r²SCAN+rVV10", "program": "dft"}, "notes": ["A learned potential took the relaxation's first steps, and DFT finished it. No distortion of lower symmetry was looked for, except any that an order of spins or orbitals brings, so the crystal may be unstable against one.", "The hull is built from a list of measured and predicted phases of these elements, in the same method. Most of those were relaxed by a learned potential and then loosely by DFT, which in a few left the potential's cell as it was.", "In our tests the cohesive energies of 22 transition metals missed by 0.4 eV per atom on average, and a compound carries its elements' errors in proportion.", "A label such as Ga1 counts that element's sites, in the structure's order.", "Our list of phases has no other structure of this formula, so none was compared.", "The gap of a halide in r²SCAN+rVV10 is typically 25 to 35% too narrow, by our tests."], "structure": {"cell": {"a": 7.767, "c": 19.821}, "sites": [["Y", "3a", 0, 0, 0], ["In", "3a", 0, 0, 0.4841], ["Ga", "3a", 0, 0, 0.1997], ["Ga", "3a", 0, 0, 0.6831], ["Br", "9b", 0.0487, 0.351, 0.5915], ["Br", "9b", 0.0655, 0.6939, 0.7566]], "relaxed_in": "r²SCAN+rVV10", "before_relaxation": {"source": "a calculated one from the Alexandria database", "space_group": "R3", "cell": {"a": 7.815, "c": 20.962}, "sites": [["Y", "3a", 0, 0, 0], ["In", "3a", 0, 0, 0.4896], ["Ga", "3a", 0, 0, 0.1921], ["Ga", "3a", 0, 0, 0.6833], ["Br", "9b", 0.0415, 0.3517, 0.5961], ["Br", "9b", 0.0579, 0.681, 0.753]]}}, "values": {"formation_energy_eV_per_atom": -1.156, "energy_above_hull_meV_per_atom": 111, "cohesive_energy_eV_per_atom": 3.35, "band_gap_eV": 3.1, "gap_is_direct": false, "least_direct_gap_eV": 3.19, "density_g_per_cm3": 3.96, "volume_Å3_per_atom": 34.52, "magnetic_order": "none", "dimensions_of_bonding": 3, "is_polar": true, "nearest_neighbours_Å": {"Y–Br": 2.78, "Ga–Br": 3.04, "In–Br": 3.2}, "neighbours": {"Y": "6 Br (3 at 2.78 and 3 at 2.83 Å) [YBr₆ octahedron, angles 84 to 97°]", "In": "6 Br (3 at 3.20 and 3 at 3.33 Å) [InBr₆ octahedron, angles 82 to 107°]", "Ga1": "6 Br (3 at 3.09 and 3 at 3.12 Å) [GaBr₆ octahedron, angles 76 to 107°]", "Ga2": "6 Br (3 at 3.04 and 3 at 3.14 Å) [GaBr₆ octahedron, angles 76 to 99°]", "Br1": "1 Y at 2.78 Å, 2 Ga at 3.12 and 3.14 Å and 1 In at 3.33 Å", "Br2": "1 Y at 2.83 Å, 2 Ga at 3.04 and 3.09 Å and 1 In at 3.20 Å"}, "shortest_distances_of_other_pairs_Å": {"In–Ga": 3.94, "Y–Ga": 3.96}, "lowest_mixture_of_other_formulas": [{"formula": "InGaBr3", "space_group": "P2_1/c", "share_of_atoms": 0.5, "formation_energy_eV_per_atom": -0.829, "structure_is_from": "OQMD"}, {"formula": "YBr3", "space_group": "C2/m", "share_of_atoms": 0.4, "formation_energy_eV_per_atom": -2.13, "structure_is_from": "the Materials Project"}, {"formula": "Ga", "share_of_atoms": 0.1}], "energy_above_that_mixture_meV_per_atom": 111}, "notes_on_the_results": {"notes": ["Through its 6 Br, Y shares a face with 1 Ga, edges with 3 Ga, and corners with 6 In and 3 Ga. Through its 6 Br, In shares a face with 1 Ga, edges with 3 Ga, and corners with 6 Y and 3 Ga. Through its 6 Br, Ga1 shares a face with 1 Y, edges with 3 In, and corners with 3 Y and 6 Ga (Ga–Br–Ga 119 to 141°). Through its 6 Br, Ga2 shares a face with 1 In, edges with 3 Y, and corners with 3 In and 6 Ga (Ga–Br–Ga 119 to 141°).", "The formation energy is relative to hcp Y (ferromagnetic in r²SCAN+rVV10, unlike the real metal; the moments lower that metal by about 40 meV per Y atom), fcc In, α-Ga and solid Br₂.", "No moments survive from a start with parallel spins.", "The band gap is indirect, from Γ to the zone-boundary point k = (0.5, 0, 0.5). The least direct gap lies at Γ. Here k is in the reciprocal axes of the conventional cell."], "on_the_method": {"known_error": "On compounds with a large volume per atom in our tests, it missed measured formation enthalpies by 0.06 eV per atom and volumes by 1.7% on average. Its competing phases and elements may have used any of our builds. Put on one zero, their energies agreed within 0.13 meV per atom in nine of ten, but about one magnetic run in fifty ended in another state."}}, "run_times": {"relaxation_and_ground_state": ["The learned potential PET-MAD, first guess at the structure, which DFT may not use (10 atoms): 14 s on 4 vCPUs (AMD EPYC).", "r²SCAN+rVV10 single point (10 atoms, 3×3×3 k-mesh, spin-polarised): 10 s on 4 vCPUs (Intel Xeon).", "r²SCAN+rVV10 relaxation (10 atoms, 3×3×3 k-mesh, 10 steps): 29 s on 4 vCPUs (Intel Xeon).", "r²SCAN+rVV10 relaxation (10 atoms, 5×5×5 k-mesh, 2 steps): 8 s on 16 vCPUs (Intel Xeon).", "r²SCAN+rVV10 single point with band energies (10 atoms, 3×3×3 k-mesh, bands at 47 k-points): 17 s on 16 vCPUs (Intel Xeon).", "r²SCAN+rVV10 single point with band energies (10 atoms, 3×3×3 k-mesh, bands at 25 k-points): 15 s on 4 vCPUs (Intel Xeon).", "Together these used 11 vCPU-minutes."]}}